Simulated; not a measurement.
{"formula": "Na3Ba4Mg", "space_group": "P4/mmm", "property": "Bader charges", "method": {"name": "r²SCAN, with Bader's analysis of the density", "program": "our DFT code", "known_error": "In our tests on over 100 crystals, our DFT code's and VASP's mean charges of an element differed by 0.01 e in the median, and by about 0.3 e at most, in perchlorates, where our DFT code's match a calculation with all the electrons."}, "notes": ["Sites are numbered by element in the order of the structure's list, and are given only where an element's atoms differ by 0.05 e or more.", "A Bader charge is not an oxidation state: in a salt it's usually smaller, and in an alloy it also counts how the atoms share the space.", "Our own script averages the atoms' charges, and gives any maximum of the density on a bond between two like atoms of a non-metal or metalloid to those atoms.", "Electrons between the atoms, as in an electride, count as an atom's unless the density has a maximum there."], "values": {"mean_charges_e": {"Na": -0.31, "Ba": 0.6, "Mg": -1.47}, "charges_of_unlike_sites_e": {"Na1": -0.43, "Na2": -0.25, "Ba1": 0.39, "Ba2": 0.81}, "mean_basin_volumes_Å3": {"Na": 43.2, "Ba": 52.1, "Mg": 61.1}}, "structure": {"cell": {"a": 4.527, "c": 19.48}, "sites": [["Na", "1a", 0, 0, 0], ["Na", "2g", 0, 0, 0.2621], ["Ba", "2h", 0.5, 0.5, 0.1295], ["Ba", "2h", 0.5, 0.5, 0.3943], ["Mg", "1b", 0, 0, 0.5]], "relaxed_in": "r²SCAN", "starting_structure": "a calculated one from the Alexandria database"}, "ground_state": {"method": "r²SCAN", "program": "our DFT code", "energy_above_hull_meV_per_atom": 24, "magnetic_order": "none"}, "run_times": {"this_property": ["Our DFT code, r²SCAN single point with Bader charges (8 atoms, 256 k-points): 37 s on 4 vCPUs (Intel Xeon)."]}}